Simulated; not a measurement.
{"formula": "IrSbAs", "space_group": "P2_1/c", "property": "refractive index and optical absorption", "method": {"name": "r²SCAN by independent particles, moved to HSE06's gap, without excitons, local fields, phonons or spin–orbit coupling", "program": "dft", "known_error": "In our tests on 54 crystals with direct gaps over 1.2 eV, it missed the refractive index measured below the gap by 3% on average, while Abbe numbers were about a quarter too high, and absorption near the edge was often only half the measured."}, "notes": ["If p, d or f levels of Ir and Sb form a band edge, spin–orbit coupling mixes them, which can brighten a weak or forbidden transition, though not one that parity forbids.", "The onsets share the error of HSE06's gap. In our tests on nine compounds of Pd, Pt or Ir without moments, none an oxide, fluoride or chloride, HSE06 missed the measured gap by 0.3 eV on average, either way.", "Coordinates of k are in the reciprocal axes of the conventional cell.", "The remaining notes are on the crystal's structure and ground state.", "The crystal lies 108 meV per atom above another structure of this formula, one from Alexandria in space group P2_1/c too but with its atoms arranged differently."], "caution": "The crystal's structure or ground state is in some doubt; see the notes after the results.", "values": {"refractive_index_at_long_wavelengths": 4.45, "electronic_permittivity": 19.8, "refractive_index_at_589_nm": 4.82, "refractive_index_at_589_nm_by_polarisation": {"along b": 4.7, "at 39° from a": 4.93, "at 16° from c": 4.89}, "birefringence_at_long_wavelengths": 0.213, "birefringence_at_589_nm": 0.23, "abbe_number": null, "onset_of_direct_absorption_at_1_per_μm_eV": 1.21, "onset_above_band_gap_eV": 0.65, "onset_of_direct_absorption_at_10_per_μm_eV": 1.33, "direct_absorption_at_589_nm_per_μm": 36, "efficiency_of_an_ideal_solar_cell_0.5_μm_thick_by_direct_absorption_percent": 10.4}, "structure": {"cell": {"a": 6.354, "b": 6.354, "c": 6.503, "beta": 113.93}, "sites": [["Ir", "4e", 0.2419, 0.0086, 0.2144], ["Sb", "4e", 0.1644, 0.6302, 0.3161], ["As", "4e", 0.3501, 0.1319, 0.6175]], "relaxed_in": "r²SCAN", "starting_structure": "a calculated one from the Materials Project"}, "ground_state": {"method": "r²SCAN", "program": "dft", "energy_above_hull_meV_per_atom": 108, "magnetic_order": "none"}, "notes_on_the_results": {"notes": ["Every transition is moved up by 0.28 eV, which makes the least direct gap 1.01 eV, as in HSE06. The band gap in HSE06 is 0.56 eV, and without phonons nothing is absorbed between the two.", "The transition across r²SCAN's least direct gap, at the zone-boundary point k = (0.5, 0, 0), is forbidden or nearly so: its Kane energy 2|p|²/m is under 0.01 eV. The first transition at that point whose mean Kane energy is 1 eV or more lies 0.46 eV higher.", "The polarisations' onsets lie close together: their spread, from where one reaches 1 per μm to where all do, is 0.05 eV.", "Up to 8 eV, the mean ε₂, smoothed by 0.1 eV, has peaks of 16 at 2.2 eV and 26 at 4.0 eV.", "Light of 589 nm lies above the direct gap, so the index there is the real part of a complex one, which we haven't tested and which can change fast with the wavelength. The mean index doesn't rise from 656 nm to 486, where it is 4.98 and 4.45, so it has no Abbe number.", "Sunlight (AM1.5G) offers 64.3 mA/cm² above the band gap of 0.56 eV, of which a film 500 nm thick on a mirror, with no reflection at its front, absorbs 40.0 by direct transitions. With only the radiative loss of a perfect absorber with that gap, a film's efficiency would be 10.4%. With so indirect a gap a real film also absorbs with a phonon's help, as silicon does, and could be far more efficient.", "The remaining notes are on the crystal's structure and ground state.", "In r²SCAN, a gap as narrow as this crystal's is often half the real one, or less."]}, "run_times": {"this_property": ["HSE06 single point with band energies (12 atoms, 72 k-points, bands at 9 k-points): 56 s on 16 vCPUs (Intel Xeon).", "r²SCAN single point with independent-particle optics (12 atoms, 150 k-points, 75-point k-mesh for the optics, 161 bands, k·p interpolation between the k-points): 1.9 min on 4 vCPUs (Intel Xeon).", "r²SCAN single point with independent-particle optics (12 atoms, 150 k-points, 1 k-point for the optics, 38 empty bands): 52 s on 4 vCPUs (Intel Xeon).", "Together these used 26 vCPU-minutes."]}}